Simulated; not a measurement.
{"formula": "Cs2NaPuCl6", "space_group": "Fm-3m", "property": "orbital make-up of the electronic states", "method": {"name": "r²SCAN+U (U = 1 eV on Pu), with Löwdin's projections of the states", "program": "dft", "known_error": "We haven't tested it with a U on an f shell, and without a U another choice of orbitals often changes a share by 10 to 60% of itself, and typically moves a centre by 0.1 eV, or by 0.3 for an early metal's d and 0.7 for a metal's p."}, "notes": ["The DFT code projects the states on free atoms' orbitals, made orthogonal by Löwdin's method, and our own script averages over energy, so counts and shares are approximate.", "A shell's centre is the mean energy of the middle 80% of its filled states, over all its element's atoms, and its marks are the means around their 10% and 90% points. Its count includes its share of the bonds, so a formally empty shell has one too.", "Energies are from the valence-band top, and states are counted down to −12 eV, or −17 for Cs 5p, Pu 6d and Cl 3p. A shell may have gaps between its marks, so its centre is a mean and needn't be a level. Weight in a distant band can pull a mark far out, and the centre too.", "The U lowers the filled states of the shell that it acts on and raises the empty ones, so these figures depend on its size.", "In reality the 5f states of Pu are much changed by spin–orbit coupling and by correlation, which are left out, so their figures are only a rough guide.", "The shares of the highest filled and the lowest empty state are means over any states that are degenerate with them. Those within 0.3 eV can differ, since a flatter band nearby can outweigh that state.", "The rest of the states lies in shells that aren't named, such as most elements' outer s, or in no orbital, as between the atoms. Most metals' empty p shells aren't projected on, so their neighbours' counts and shares take in part of that weight.", "The empty d shell of Cs isn't projected on, so the other atoms' shares take in part of that weight.", "The d shell of Pu is wide enough to take in part of the neighbours' states, so its weight in the filled states can be too high.", "These states are calculated without spin–orbit coupling, which would split Cs 5p.", "The remaining notes are on the crystal's structure and ground state.", "With spin–orbit coupling a gap in r²SCAN+U is usually too narrow, so it needn't be nearer the real one than the gap without.", "r²SCAN+U can choose the wrong magnetic order, or give one to a crystal that really has none."], "caution": "The crystal's structure or ground state is in some doubt; see the notes after the results.", "values": {"filled_shells": {"Cs 5p": {"electrons_per_atom": 6.0, "centre_eV": -7.77, "lower_mark_eV": -7.8, "upper_mark_eV": -7.7}, "Pu 6d": {"electrons_per_atom": 1.9, "centre_eV": null, "lower_mark_eV": null, "upper_mark_eV": -2.9}, "Pu 5f": {"electrons_per_atom": 5.3, "centre_eV": -0.54, "lower_mark_eV": -2.4, "upper_mark_eV": 0.0}, "Cl 3p": {"electrons_per_atom": 5.6, "centre_eV": -2.73, "lower_mark_eV": -3.6, "upper_mark_eV": -2.1}}, "shares_within_0.3_eV_of_the_valence_band_top_percent": {"Pu 5f": 93, "Cl 3p": 6, "the rest": 1}, "shares_within_0.3_eV_of_the_conduction_band_bottom_percent": {"Pu 5f": 92, "Cl 3p": 6, "the rest": 2}, "shares_of_the_highest_filled_state_percent": {"Pu 5f": 100}, "shares_of_the_lowest_empty_state_percent": {"Pu 5f": 93, "Cl 3p": 5, "the rest": 2}, "other_spins_edge_below_the_valence_band_top_eV": 1.86, "other_spins_edge_above_the_conduction_band_bottom_eV": 1.68, "top_and_bottom_have_opposite_spins": false}, "structure": {"cell": {"a": 10.902}, "sites": [["Cs", "8c", 0.25, 0.25, 0.25], ["Na", "4a", 0, 0, 0], ["Pu", "4b", 0.5, 0.5, 0.5], ["Cl", "24e", 0.2512, 0, 0]], "relaxed_in": "r²SCAN+U (U = 1 eV on Pu)", "starting_structure": "a calculated one from the Alexandria database"}, "ground_state": {"method": "r²SCAN+U", "program": "dft", "energy_above_hull_meV_per_atom": 0, "magnetic_order": "ferromagnetic", "kind_of_order_is_decided_in_this_method": false}, "notes_on_the_results": {"notes": ["Part of Pu 6d lies far down, among the s bands, which pull its lower mark down to −15.0 eV, and can pull its centre too, which comes out at −5.92 eV, so neither is given as a value.", "The highest energy at which Cs 5p holds most of the states is −7.69 eV, and the next band begins 3.25 eV above that.", "The remaining notes are on the crystal's structure and ground state.", "The ground state's moments on plutonium are the spins alone, without the orbital moments that spin–orbit coupling brings. The real moments on plutonium, and their order, may be quite different, or they may vanish.", "The magnetic order is undecided, since the lowest states are too close to rank with confidence. The spins lie 7.7 Å or more apart and hardly couple, so they would be paramagnetic at all but the lowest temperatures.", "An order of the f orbitals strains the crystal by up to 0.2%, which is averaged out in the structure that is given.", "The electrons with a U may settle in several states, and this is the lowest that a search found in this cell."]}, "run_times": {"this_property": ["r²SCAN+U single point with density of states (10 atoms, 5×5×5 k-mesh, 10×10×10 k-mesh for the density of states, spin-polarised): 24 s on 16 vCPUs (AMD EPYC)."]}}